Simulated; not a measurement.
{"formula": "CeRu2Al10", "space_group": "Cmcm", "property": "a calculation that gave no result", "of": {"calculation": "the spins' linear response", "settings": {"transition": "Néel", "functional": "r2SCAN"}}, "method": {"name": "the spins' linear response, for the crystal as relaxed in r²SCAN", "program": "dft"}, "notes": ["The remaining notes are on the crystal's structure and ground state.", "r²SCAN leaves the 4f electron of trivalent Ce at the Fermi level, which can make an insulator a metal. A partly filled 4f shell has several states in r²SCAN, and a calculation can end in one that is up to 0.1 eV per atom above the lowest.", "r²SCAN can give a metal moments that are too large, or that the real one lacks, and can choose the wrong order."], "structure": {"cell": {"a": 9.054, "b": 10.264, "c": 9.118}, "sites": [["Ce", "4c", 0, 0.1228, 0.25], ["Ru", "8d", 0.25, 0.25, 0], ["Al", "8e", 0.2276, 0, 0], ["Al", "8f", 0, 0.1611, 0.601], ["Al", "8f", 0, 0.3776, 0.0517], ["Al", "8g", 0.1488, 0.6299, 0.25], ["Al", "8g", 0.2276, 0.3647, 0.25]], "relaxed_in": "r²SCAN", "starting_structure": "a measured one from the Crystallography Open Database"}, "ground_state": {"method": "r²SCAN", "program": "dft", "energy_above_hull_meV_per_atom": 0, "magnetic_order": "antiferromagnetic"}, "notes_on_the_results": {"notes": ["The calculation in r²SCAN gave no ordering temperature. In this calculation the order doesn't hold, since some of its spins turn over or die, so there are no values."]}, "run_times": {"this_calculation": ["r²SCAN single point (52 atoms, 24 k-points, spin-polarised, light settings): 5.0 min on 16 vCPUs (AMD EPYC)."]}}